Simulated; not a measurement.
{"formula": "Rb2Cu3NiF12", "space_group": "C2", "property": "Bader charges", "method": {"name": "r²SCAN+U (U = 3 eV on Cu and 2.4 eV on Ni), with Bader's analysis of the density", "program": "our DFT code", "known_error": "In our tests on over 100 crystals, our DFT code's and VASP's mean charges of an element differed by 0.01 e in the median, and by about 0.3 e at most, in perchlorates, where our DFT code's match a calculation with all the electrons."}, "notes": ["Sites are numbered by element in the order of the structure's list, and are given only where an element's atoms differ by 0.05 e or more.", "A Bader charge is not an oxidation state: in a salt it's usually smaller, and in an alloy it also counts how the atoms share the space.", "Our own script averages the atoms' charges, and gives any maximum of the density on a bond between two like atoms of a non-metal or metalloid to those atoms.", "The remaining notes are on the crystal's structure and ground state.", "The crystal's structure is within 0.1 Å of space group C2/m.", "In our tests on five chlorides and bromides, the gap in r²SCAN with a U was up to 1.5 eV too narrow. We have tested no fluoride, whose gap may be several eV too narrow.", "r²SCAN+U can choose the wrong magnetic order, or give one to a crystal that really has none.", "Where Cu is beyond divalent, the gap and the moments can be false: r²SCAN with a U gave both to LaCuO₃, whose films are paramagnetic metals (Wang et al., arXiv:2504.07369, 2025).", "With a U, an order of the d orbitals can distort a crystal far more than it really does."], "caution": "The crystal's structure or ground state is in some doubt; see the notes after the results.", "values": {"mean_charges_e": {"Rb": 0.94, "Cu": 1.67, "Ni": 1.54, "F": -0.7}, "charges_of_unlike_sites_e": {"Cu1": 1.49, "Cu2": 1.76, "F1": -0.74, "F2": -0.7, "F3": -0.7, "F4": -0.71, "F5": -0.7, "F6": -0.67}, "mean_basin_volumes_Å3": {"Rb": 29.2, "Cu": 7.5, "Ni": 8.5, "F": 14.1}}, "structure": {"cell": {"a": 12.295, "b": 7.203, "c": 7.051, "beta": 123.99}, "sites": [["Rb", "4c", 0.1286, 0, 0.88], ["Cu", "2a", 0, 0.501, 0], ["Cu", "4c", 0.2495, 0.25, 0.5008], ["Ni", "2b", 0, 0.4987, 0.5], ["F", "4c", 0.0759, 0.5003, 0.8325], ["F", "4c", 0.1241, 0.2847, 0.1875], ["F", "4c", 0.1242, 0.7164, 0.1854], ["F", "4c", 0.1268, 0.2948, 0.5759], ["F", "4c", 0.1271, 0.6979, 0.5698], ["F", "4c", 0.1935, 0.9993, 0.4602]], "relaxed_in": "r²SCAN+U (U = 3 eV on Cu and 2.4 eV on Ni)", "starting_structure": "a calculated one from the Alexandria database"}, "ground_state": {"method": "r²SCAN+U", "program": "our DFT code", "energy_above_hull_meV_per_atom": 0, "magnetic_order": "antiferromagnetic", "kind_of_order_is_decided_in_this_method": false}, "notes_on_the_results": {"notes": ["The remaining notes are on the crystal's structure and ground state.", "The crystal's relaxation began in space group R-3m with 18 atoms in the primitive cell, and didn't keep that symmetry.", "The magnetic order is undecided, since the runs disagree on how the lowest states rank.", "Against the structure on which the magnetic orders were first compared, the lowest one's relaxation shifts atoms by up to 0.20 Å."]}, "run_times": {"this_property": ["Our DFT code, r²SCAN+U single point with Bader charges (36 atoms, 108 k-points, spin-polarised): 3.1 min on 16 vCPUs (Intel Xeon)."]}}